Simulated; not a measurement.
{"formula": "NbS2", "space_group": "Cmcm", "property": "altermagnetism and spin splitting", "method": {"name": "r²SCAN+rVV10", "program": "dft", "known_error": "Its classing of a given order agreed with a second analysis for all 137 antiferromagnets in our tests, so it is as sure as the calculated order and structure."}, "notes": ["These values belong to the calculated collinear order, which may well not be the real one, and another order would have others.", "The remaining notes are on the crystal's structure and ground state.", "A crystal with this formula and space group has been made, but this one began from another, predicted structure, and needn't have the same arrangement of atoms.", "The crystal's structure is within 0.1 Å of space group P6_3/mmc.", "r²SCAN+rVV10 can choose the wrong magnetic order, or give one to a crystal that really has none."], "caution": "The crystal's structure or ground state is in some doubt; see the notes after the results.", "values": {"is_altermagnet": false, "largest_spin_moment_within_a_sphere_μB": 0.43}, "structure": {"cell": {"a": 3.337, "b": 5.793, "c": 12.149}, "sites": [["Nb", "4c", 0, 0.0026, 0.25], ["S", "8f", 0, 0.3341, 0.1217]], "relaxed_in": "r²SCAN+rVV10", "starting_structure": "a calculated one from the Alexandria database"}, "ground_state": {"method": "r²SCAN+rVV10", "program": "dft", "energy_above_hull_meV_per_atom": 0, "magnetic_order": "antiferromagnetic", "kind_of_order_is_decided_in_this_method": false}, "notes_on_the_results": {"notes": ["In the calculated order, spins are parallel out to 3.34 Å, and opposed in all of the Nb–Nb pairs at 5.79 Å and in none at 6.07 Å. The real crystal's pattern can be another.", "It isn't an altermagnet, since a translation takes one spin's atoms to the other's, which makes the two spins' bands the same at every k-point. None of the orders that were searched is one.", "The remaining notes are on the crystal's structure and ground state.", "The crystal's relaxation began in space group P6_3/mmc with 6 atoms in the primitive cell, and didn't keep that symmetry.", "The magnetic order is undecided, since the lowest states are too close to rank with confidence. DFT often gives a metal weak moments that the real one lacks, so this one's may not be real.", "Calculated moments can open a gap as narrow as this crystal's in one that is really a metal, as r²SCAN's do in TaSe₂, though a real gap may also be wider."]}}